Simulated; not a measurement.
{"formula": "GaAlSe2", "space_group": "C2/c", "property": "orbital make-up of the electronic states", "method": {"name": "r²SCAN+rVV10, with Löwdin's projections of the states", "program": "our DFT code", "known_error": "In our tests on 61 crystals, our DFT code and VASP agreed within 0.05 eV on a centre and 1 point on a share nine times in ten, but another choice of orbitals often changes a share by 10 to 60% of itself, and typically moves a centre by 0.1 eV, or by 0.3 for an early metal's d and 0.7 for a metal's p."}, "notes": ["Our DFT code projects the states on free atoms' orbitals, made orthogonal by Löwdin's method, and our own script averages over energy, so counts and shares are approximate.", "A shell's centre is the mean energy of the middle 80% of its filled states, over all its element's atoms, and its marks are the means around their 10% and 90% points. Its count includes its share of the bonds, so a formally empty shell has one too.", "Energies are from the valence-band top, and states are counted down to −17 eV. A shell may have gaps between its marks, so its centre is a mean and needn't be a level. Weight in a distant band can pull a mark far out, and the centre too.", "The shares of the highest filled and the lowest empty state are means over any states that are degenerate with them. Those within 0.3 eV can differ, since a flatter band nearby can outweigh that state.", "The rest of the states lies in shells that aren't named, such as most elements' outer s, or in no orbital, as between the atoms.", "These states are calculated without spin–orbit coupling, which would split Se 4p.", "The remaining notes are on the crystal's structure and ground state.", "The gap in r²SCAN+rVV10 is typically 20 to 30% too narrow, by our tests."], "values": {"filled_shells": {"Ga 4s": {"electrons_per_atom": 1.9, "centre_eV": -3.79, "lower_mark_eV": -6.1, "upper_mark_eV": -0.8}, "Ga 4p": {"electrons_per_atom": 1.0, "centre_eV": null, "lower_mark_eV": null, "upper_mark_eV": -1.1}, "Al 3p": {"electrons_per_atom": 1.7, "centre_eV": null, "lower_mark_eV": null, "upper_mark_eV": -2.3}, "Se 4p": {"electrons_per_atom": 4.6, "centre_eV": -2.97, "lower_mark_eV": -5.8, "upper_mark_eV": -1.2}}, "shares_within_0.3_eV_of_the_valence_band_top_percent": {"Se 4p": 56, "Ga 4s": 32, "Ga 4p": 7, "Al 3p": 1, "the rest": 4}, "shares_within_0.3_eV_of_the_conduction_band_bottom_percent": {"Ga 4p": 50, "Al 3p": 21, "Se 4p": 6, "Ga 4s": 1, "the rest": 23}, "shares_of_the_highest_filled_state_percent": {"Se 4p": 60, "Ga 4s": 32, "Ga 4p": 5, "the rest": 3}, "shares_of_the_lowest_empty_state_percent": {"Ga 4p": 51, "Al 3p": 21, "Se 4p": 4, "the rest": 24}}, "structure": {"cell": {"a": 10.681, "b": 10.693, "c": 14.948, "beta": 99.12}, "sites": [["Ga", "8f", 0.0751, 0.2289, 0.3883], ["Ga", "8f", 0.2343, 0.1078, 0.8805], ["Al", "8f", 0.1012, 0.1918, 0.6594], ["Al", "8f", 0.1445, 0.4405, 0.8428], ["Se", "4e", 0, 0.4284, 0.25], ["Se", "4e", 0, 0.9497, 0.25], ["Se", "8f", 0.0569, 0.3013, 0.9422], ["Se", "8f", 0.2222, 0.0828, 0.5617], ["Se", "8f", 0.2411, 0.1884, 0.246]], "relaxed_in": "r²SCAN+rVV10", "starting_structure": "a calculated one from the Alexandria database"}, "ground_state": {"method": "r²SCAN+rVV10", "program": "our DFT code", "energy_above_hull_meV_per_atom": 147, "magnetic_order": "none"}, "notes_on_the_results": {"notes": ["Part of Ga 4p lies far down, among the s bands, which pull its lower mark down to −12.9 eV, and can pull its centre too, which comes out at −3.90 eV, so neither is given as a value.", "Part of Al 3p lies far down, among the s bands, which pull its lower mark down to −13.3 eV, and can pull its centre too, which comes out at −6.42 eV, so neither is given as a value.", "The remaining notes are on the crystal's structure and ground state.", "Another structure of this formula, one built by analogy with a form of TlAlSe₂, in space group I4/mcm, lies 25 meV per atom below the crystal."]}, "run_times": {"this_property": ["Our DFT code, r²SCAN+rVV10 single point with density of states (32 atoms, 48 k-points, 256-point k-mesh for the density of states): 3.9 min on 16 vCPUs (Intel Xeon)."]}}